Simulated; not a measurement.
{"formula": "LuZrGe4", "space_group": "Amm2", "property": "plasma frequency and Fermi velocity", "method": {"name": "r²SCAN", "program": "The DFT code and BoltzTraP2 26.3.1", "known_error": "In our tests on 28 metals, its plasma frequencies missed the measured ones by 13% in the median and were mostly too high, most of all in the magnets Fe and FeSn, at 1.7 and 2.6 times the measured."}, "notes": ["BoltzTraP2 interpolated the bands from 2008 irreducible k-points. The sums over the Fermi surface are at 300 K, without spin–orbit coupling. The plasma frequency is Drude's, unscreened. All electrons are taken to have one mean free path λ, which isn't calculated. Correlations that make electrons heavier are left out."], "values": {"plasma_frequency_eV": 4.23, "rms_fermi_velocity_1e5_m_per_s": 7.06, "resistivity_times_mean_free_path_1e-16_ohm_m2": 21.1, "lowest_plasma_frequency_eV": 2.52, "highest_plasma_frequency_eV": 4.94, "resistivity_times_mean_free_path_along_best_axis_1e-16_ohm_m2": 16.2, "resistivity_times_mean_free_path_along_worst_axis_1e-16_ohm_m2": 47.3}, "structure": {"cell": {"a": 3.791, "b": 3.863, "c": 15.618}, "sites": [["Lu", "2a", 0, 0, 0], ["Zr", "2b", 0.5, 0, 0.2134], ["Ge", "2a", 0, 0, 0.3547], ["Ge", "2a", 0, 0, 0.665], ["Ge", "2b", 0.5, 0, 0.5574], ["Ge", "2b", 0.5, 0, 0.8523]], "relaxed_in": "r²SCAN", "starting_structure": "a calculated one from the Open Quantum Materials Database"}, "ground_state": {"method": "r²SCAN", "program": "dft", "energy_above_hull_meV_per_atom": 0, "magnetic_order": "none"}, "notes_on_the_results": {"notes": ["The plasma frequency is 4.94 eV along b, 4.79 along a and 2.52 along c, with a root mean square of 4.23. On their own k-mesh, these sums have 0.26 states per eV and atom at the Fermi level.", "The resistivity times λ is 16.2 × 10⁻¹⁶ Ω m² along b, 16.7 along a and 47.3 along c, with a harmonic mean of 21.1."]}, "run_times": {"this_property": ["r²SCAN single point with band energies (6 atoms, 384 k-points, bands at 116 k-points): 34 s on 4 vCPUs (Intel Xeon).", "r²SCAN single point with band energies, 6 runs (6 atoms, 384 k-points): from 10 s (bands at 320 k-points) to 1.8 min (bands at 2,008 k-points) on 16 vCPUs, summing to 3.6 min.", "BoltzTraP2, band interpolation and Boltzmann transport, 4 runs (6 atoms, 4 bands): from 5 s (116 irreducible k-points) to 24 s (2,008 irreducible k-points) on 4 vCPUs (AMD EPYC), summing to 41 s.", "Together these used 62 vCPU-minutes."]}}